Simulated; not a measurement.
{"formula": "Ag4InSn", "space_group": "F-43m", "property": "relaxed structure and formation energy", "method": {"name": "r²SCAN", "program": "dft", "known_error": "On alloys and other crystals with few anions or none in our tests, it missed measured formation enthalpies by 0.05 eV per atom and volumes by 1.5% on average. Its competing phases and elements may have used any of our builds. Put on one zero, their energies agreed within 0.13 meV per atom in nine of ten, but about one magnetic run in fifty ended in another state."}, "notes": ["A learned potential took the relaxation's first steps, and DFT finished it. No distortion of lower symmetry was looked for, except any that an order of spins or orbitals brings, so the crystal may be unstable against one.", "The values with spin–orbit coupling rest on a further run, with no atom moved. All the others leave it out.", "The hull is built from a list of measured and predicted phases of these elements, in the same method. Most of those were relaxed by a learned potential and then loosely by DFT, which in a few left the potential's cell as it was.", "In our tests the cohesive energies of 22 transition metals missed by 0.4 eV per atom on average, and a compound carries its elements' errors in proportion.", "The states at the Fermi level are averaged over about 0.1 eV.", "The formation energy is relative to fcc Ag, tetragonal In and grey Sn.", "Our list of phases has no other structure of this formula, so none was compared.", "r²SCAN puts grey tin, the reference for Sn, about 0.1 eV per atom too far below white tin, the metal (against the real difference in Mehl et al., arXiv:2010.07168). So a metal's formation energy can be about 0.1 eV too high for each Sn atom, as our fit to measured intermetallics also finds, with a wide scatter. That changes its energy above the hull only where elemental Sn is a competing phase."], "values": {"formation_energy_eV_per_atom": 0.067, "energy_above_hull_meV_per_atom": 105, "cohesive_energy_eV_per_atom": 2.79, "band_gap_eV": 0.0, "states_at_fermi_level_per_eV_per_atom": 0.3, "unenhanced_sommerfeld_coefficient_mJ_per_K2_per_mol_of_atoms": 0.71, "density_g_per_cm3": 9.11, "volume_Å3_per_atom": 20.2, "magnetic_order": "none", "formation_energy_with_spin_orbit_eV_per_atom": 0.069, "band_gap_with_spin_orbit_eV": 0.0, "states_at_fermi_level_with_spin_orbit_per_eV_per_atom": 0.3, "dimensions_of_bonding": 3, "is_polar": false, "nearest_neighbours_Å": {"Ag–Ag": 2.77, "Ag–In": 3.26, "Ag–Sn": 3.26}, "neighbours": {"Ag": "6 Ag (3 at 2.77 and 3 at 2.78 Å), 3 In at 3.26 Å and 3 Sn at 3.26 Å [icosahedron]", "In": "12 Ag at 3.26 Å and 4 Sn at 3.40 Å", "Sn": "12 Ag at 3.26 Å and 4 In at 3.40 Å"}, "lowest_mixture_of_other_formulas": [{"formula": "Ag5In", "space_group": "C2/m", "share_of_atoms": 0.5, "formation_energy_eV_per_atom": -0.04, "structure_is_from": "Alexandria"}, {"formula": "Ag3In", "space_group": "Pmmn", "share_of_atoms": 0.333, "formation_energy_eV_per_atom": -0.054, "structure_is_by_analogy": true}, {"formula": "Sn", "share_of_atoms": 0.167}], "energy_above_that_mixture_meV_per_atom": 105}, "structure": {"cell": {"a": 7.856}, "sites": [["Ag", "16e", 0.6251, 0.6251, 0.6251], ["In", "4a", 0, 0, 0], ["Sn", "4c", 0.25, 0.25, 0.25]], "relaxed_in": "r²SCAN", "before_relaxation": {"source": "a calculated one from the Alexandria database", "space_group": "F-43m", "cell": {"a": 7.944}, "sites": [["Ag", "16e", 0.6252, 0.6252, 0.6252], ["In", "4a", 0, 0, 0], ["Sn", "4c", 0.25, 0.25, 0.25]]}}, "notes_on_the_results": {"notes": ["No lower state came from starting with parallel or opposed spins."]}, "run_times": {"relaxation_and_ground_state": ["The learned potential PET-MAD, first guess at the structure, which DFT may not use (6 atoms): 15 s on 4 vCPUs (Intel Xeon).", "r²SCAN single point, 9 runs: from 5 s (6 atoms, 7×7×7 k-mesh, light settings) to 57 s (12 atoms, 216 k-points, spin-polarised, light settings) on 4 vCPUs, summing to 2.4 min.", "r²SCAN single point (12 atoms, 256 k-points, spin-polarised, light settings): 17 s on 16 vCPUs (Intel Xeon).", "r²SCAN relaxation (6 atoms, 7×7×7 k-mesh, 4 steps): 16 s on 4 vCPUs (Intel Xeon).", "r²SCAN single point with band energies (6 atoms, 7×7×7 k-mesh, bands at 72 k-points): 14 s on 4 vCPUs (Intel Xeon).", "r²SCAN single point with density of states (6 atoms, 6×6×6 k-mesh, 12×12×12 k-mesh for the density of states): 21 s on 4 vCPUs (Intel Xeon).", "r²SCAN+SOC single point with density of states (6 atoms, 6×6×6 k-mesh, 12×12×12 k-mesh for the density of states): 17 s on 16 vCPUs (Intel Xeon).", "Together these used 23 vCPU-minutes."]}}